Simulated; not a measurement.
{"formula": "Ca2MnO3(PO4)", "space_group": "Cm", "property": "lattice thermal conductivity", "of": {"temperature_K": 300}, "method": {"name": "harmonic phonons by finite displacements in r²SCAN+U", "program": "Our DFT code for the forces and phonopy 4.13 for the interpolation, with our own scripts for the force constants and sums", "known_error": "In our tests of r²SCAN, 11 of 136 crystals with a measured structure had an imaginary mode, and in 7 crystals whose lowest mode was at 20i to 73i cm⁻¹, VASP's lay within 9 cm⁻¹ of it."}, "notes": ["Wavevectors q are in the reciprocal axes of the conventional cell. After ≡ comes the shortest equivalent one.", "The remaining notes are on the crystal's structure and ground state.", "In our tests on oxides, the gap in r²SCAN with a U missed measured ones by 0.5 eV on average, and was about as often too wide as too narrow.", "r²SCAN+U can choose the wrong magnetic order, or give one to a crystal that really has none."], "caution": "Some of these results are doubtful; see the notes after them.", "values": {"conductivity_W_per_m_K": null}, "structure": {"cell": {"a": 6.995, "b": 9.161, "c": 4.756, "beta": 100.64}, "sites": [["Ca", "4b", 0, 0.1949, 0], ["Mn", "2a", 0.287, 0, 0.5837], ["P", "2a", 0.7269, 0, 0.4155], ["O", "2a", 0.1526, 0, 0.2586], ["O", "2a", 0.534, 0, 0.5433], ["O", "2a", 0.8879, 0, 0.6814], ["O", "4b", 0.2318, 0.3622, 0.2339], ["O", "4b", 0.2647, 0.1526, 0.7644]], "relaxed_in": "r²SCAN+U (U = 1.7 eV on Mn)", "starting_structure": "a calculated one from the Open Quantum Materials Database"}, "ground_state": {"method": "r²SCAN+U", "program": "our DFT code", "energy_above_hull_meV_per_atom": 141, "magnetic_order": "antiferromagnetic"}, "notes_on_the_results": {"notes": ["No conductivity was calculated, since the Boltzmann equation needs every phonon to be real.", "There are imaginary modes at 2 of the 6 wavevectors that were calculated. The lowest calculated mode is 47i cm⁻¹ at q = (1, 0, 1/2) ≡ (0, 1, 1/2). It has 77% of its kinetic energy on O and 19% on Ca. O moves furthest. So the crystal would distort at 0 K, unless zero-point motion prevents it. Heat can make such a structure stable, which harmonic phonons can't show."]}, "run_times": {"this_property": ["Our DFT code, r²SCAN+U single point, 162 runs (spin-polarised): from 15 s (22 atoms, 96 k-points) to 1.7 min (44 atoms, 48 k-points) on 16 vCPUs, summing to 2.5 h.", "Our DFT code, PBEsol+U single point, 4 runs (22 atoms, spin-polarised): from 18 s (18 k-points, light settings) to 28 s (36 k-points) on 4 vCPUs (Intel Xeon), summing to 89 s.", "Our DFT code, PBEsol+U single point (22 atoms, 147 k-points, spin-polarised): 23 s on 16 vCPUs (Intel Xeon).", "Our DFT code, PBEsol+U search for the lowest filling of the orbitals, 2 runs (22 atoms, 12 k-points, spin-polarised, light settings): 15 to 33 s each on 4 vCPUs (Intel Xeon).", "Our DFT code, PBEsol+U relaxation (22 atoms, 36 k-points, spin-polarised, 8 steps): 33 s on 16 vCPUs (Intel Xeon).", "Our DFT code, PBEsol+U single point with band energies, 2 runs (22 atoms, 147 k-points, spin-polarised): 19 s (bands at 51 k-points) and 39 s (bands at 77 k-points) on 16 vCPUs.", "Our DFT code, PBEsol+U DFPT permittivity and Born charges with their ground state (22 atoms, 60 k-points, further k-points of its own for the field's response, spin-polarised): 91 s on 16 vCPUs (Intel Xeon).", "phonopy, phonon spectrum and thermal properties from given force constants (11 atoms): 5 s on 4 vCPUs (AMD EPYC).", "phonopy, phonon density of states from given force constants (11 atoms): 3 s on 4 vCPUs (AMD EPYC).", "Together these used 42 vCPU-hours."]}}